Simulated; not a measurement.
{"material": "amorphous SiO₂/largely crystalline HfO₂ with an oxide layer of 75% Mg and 25% Ge", "family": "dipole layers between amorphous silica and largely crystalline hafnia", "design": {"dopant": "Ge", "codopant": "Mg", "share": 75}, "added_cations_1e14_per_cm2": {"Ge": 1.81, "Mg": 5.44}, "method": "Learned potentials made this structure. NEP89 quenched the two films, and PET-MAD relaxed them, and then, with every mass set to 25 u, melted the middle of the stack at 5000 K, held it at 3200 K for 4.5 ps, cooled it to 1400 K in 9 ps and then to 100 K, and relaxed it. r²SCAN at 500 eV (PAW, Γ point, dipole correction) then relaxed it for up to 12 steps, towards 0.12 eV/Å. Atoms tagged 0 stayed where the potentials put them, and those tagged 2 moved as one body. The undoped stacks' and crystalline oxides' values were calculated beforehand in the DFT code, with the same PAW files. A threshold shift is the vacuum step of a blank, which is the same stack with a layer of HfO₂, less this stack's.", "check_against_measurements": "This method missed its check: for six elements, differences between mean shifts were 0.32 V off, where 0.25 was allowed and predicting no change gives 0.44. That supports a large change's direction, and not its size. The other quantities are unchecked. No measured shift was compared for Ge.", "limits": "There is no silicon channel, gate metal or fixed charge, and the layer was put at the interface by hand. The potentials have no explicit long-range electrostatics. PET-MAD's energies favour large dipoles more than r²SCAN's do, so it probably exaggerates differences between layers. The slab's free faces can set its gap. The melt's height is fixed by an assumed volume for each oxide, which the added thickness mostly repeats.", "note": "This is one small glass. Its step scatters from glass to glass by 0.6 to 1.2 V, depending on the layer, so only the mean of many is a prediction. A state's shares are as the DFT code divides it among the atoms, and another division would give other shares.", "zero_of_the_shifts": "The blank only adds HfO₂ to HfO₂, which should shift nothing, yet its vacuum step lies 0.26 ± 0.05 V from that of the stack with no layer, for an unknown cause. So the zero of these shifts is unsure by about that much, and those from the blank were mostly more negative than the measured ones.", "threshold_shift_of_all_cells_V": {"mean": -0.305, "standard_error": 0.086, "cells": 127, "mean_from_the_stack_with_no_layer": -0.042}, "r2SCAN": {"vacuum_step_hafnia_less_silica_eV": -0.517, "slab_gap_eV": 4.048, "highest_filled_state_shares": {"Si": 0.03, "O": 0.95, "Hf": 0.0, "Mg": 0.01, "Ge": 0.0}, "lowest_empty_state_shares": {"Si": 0.13, "O": 0.62, "Hf": 0.06, "Mg": 0.16, "Ge": 0.02}, "threshold_shift_V": -0.962, "largest_force_left_eV_per_angstrom": 0.052, "dopants": {"Ge": {"effective_coordination_number": 4.32, "oxygen_bond_angstrom": 1.798, "share_of_its_oxygens_on_Si": 0.44, "share_of_its_oxygens_on_Hf": 0.78}, "Mg": {"effective_coordination_number": 3.75, "oxygen_bond_angstrom": 2.0, "share_of_its_oxygens_on_Si": 0.89, "share_of_its_oxygens_on_Hf": 0.28}}, "Si_O_Si_bridges": 39, "oxygens_on_one_Si": 19, "O_O_bonds": 0}, "structure_from_the_learned_potentials": {"cell_angstrom": [10.5, 10.5, 28.0], "elements": "Si O Si O O O O O O Si O O Si O O O Si O O O Si O O O Si O O O O O Si O Si Si Si Si Si Si O O O O O Si Si O O O Si O O Si O Si Si O O Si O Si O O O O Si O O O O O Si O O Hf O O O O O O O O Hf Hf O Hf O O Hf O O O O O O O O O Hf Hf Hf Hf Hf Hf Hf O Hf O O O O O Hf Hf Hf Hf O O O Hf O O O Hf O O O Hf O O O O O Hf Hf O O O O Hf O Hf O O Mg O O Mg Mg Ge O Ge O O O Mg O Mg Mg O O O", "tags": "001010011000010001111111000001010000111000110110110101100110010001101110211221221112112121212112221212111221111211212211222211222212122112121221111111111111111111", "positions_angstrom": [[4.132, 8.754, 5.718], [2.688, 8.373, 5.017], [0.127, 9.225, 12.625], [7.721, 10.191, 6.08], [2.751, 7.252, 12.146], [3.812, 10.216, 6.326], [1.936, 1.716, 5.837], [6.484, 10.341, 10.953], [5.616, 9.374, 15.628], [5.612, 3.394, 6.43], [0.353, 2.418, 7.927], [10.269, 0.332, 6.433], [8.254, 7.881, 8.254], [9.473, 3.176, 10.07], [8.756, 3.938, 7.689], [3.432, 5.638, 8.137], [9.342, 2.672, 8.52], [4.094, 3.217, 9.937], [8.61, 0.361, 16.791], [6.77, 2.956, 10.283], [4.035, 9.794, 15.793], [4.556, 6.503, 14.552], [4.443, 2.907, 14.905], [1.467, 6.165, 9.841], [0.407, 1.832, 6.388], [3.043, 1.366, 8.106], [9.001, 9.326, 8.237], [4.945, 4.82, 6.007], [0.233, 7.231, 5.338], [5.56, 4.159, 13.318], [9.237, 6.753, 5.777], [3.455, 7.855, 9.57], [8.638, 3.799, 6.062], [2.546, 6.866, 8.762], [3.883, 5.871, 6.582], [1.753, 7.31, 5.864], [1.391, 6.755, 11.453], [8.099, 3.395, 11.068], [3.85, 0.65, 10.538], [9.83, 2.774, 5.561], [2.514, 5.866, 5.686], [5.71, 3.415, 8.035], [9.575, 1.526, 14.283], [8.714, 0.946, 13.049], [7.04, 8.724, 5.86], [6.326, 7.203, 11.66], [1.783, 2.269, 10.422], [8.46, 1.379, 8.042], [5.565, 3.784, 9.569], [10.003, 8.653, 13.998], [4.424, 7.41, 6.606], [7.056, 6.187, 10.659], [5.634, 8.903, 5.056], [4.645, 4.652, 14.627], [5.636, 2.525, 13.803], [9.16, 6.843, 7.4], [8.917, 5.226, 5.349], [3.191, 1.855, 9.685], [7.946, 7.134, 9.653], [3.354, 1.25, 6.538], [6.888, 8.104, 7.382], [0.256, 7.935, 11.586], [7.098, 3.296, 5.765], [4.581, 2.198, 6.026], [8.854, 0.055, 7.192], [1.553, 9.975, 12.736], [4.657, 9.394, 12.362], [1.863, 7.658, 7.484], [5.848, 5.354, 9.896], [5.673, 4.96, 15.899], [5.1, 0.298, 11.559], [8.114, 7.74, 5.114], [9.178, 1.464, 22.929], [8.977, 10.251, 18.7], [7.852, 4.894, 19.259], [6.369, 1.461, 22.979], [9.179, 4.966, 22.927], [4.904, 7.528, 17.484], [1.439, 3.212, 21.168], [3.934, 8.462, 22.93], [9.782, 0.074, 12.074], [10.302, 5.218, 18.552], [1.379, 4.438, 17.57], [10.473, 10.21, 22.556], [8.396, 3.286, 17.107], [6.613, 4.259, 17.557], [3.929, 1.468, 22.925], [2.923, 3.16, 17.123], [7.806, 1.463, 21.456], [8.349, 2.335, 12.228], [3.97, 6.712, 20.97], [0.362, 2.676, 18.101], [9.185, 8.464, 22.93], [9.568, 5.675, 14.258], [5.678, 2.58, 18.039], [3.926, 4.966, 22.931], [6.368, 4.962, 22.98], [3.964, 3.219, 20.97], [0.845, 4.793, 14.019], [5.223, 6.713, 22.556], [6.056, 7.187, 15.903], [2.558, 4.964, 21.454], [9.241, 3.338, 18.941], [8.862, 6.682, 18.394], [3.765, 6.627, 18.754], [6.689, 3.213, 21.167], [10.476, 6.713, 22.552], [0.605, 3.744, 15.764], [6.835, 2.009, 14.682], [8.291, 1.523, 19.353], [2.78, 1.515, 19.38], [9.215, 3.212, 20.973], [4.01, 3.139, 18.838], [2.29, 10.216, 18.683], [7.806, 4.963, 21.456], [2.508, 2.181, 15.256], [9.218, 10.211, 20.972], [1.119, 4.963, 22.977], [8.191, 8.457, 19.171], [9.889, 1.888, 16.181], [1.119, 1.462, 22.983], [6.375, 8.464, 22.982], [6.692, 10.212, 21.164], [5.218, 3.213, 22.554], [1.624, 2.754, 13.512], [3.546, 0.45, 14.766], [6.694, 6.714, 21.169], [5.226, 10.211, 22.554], [1.442, 10.213, 21.168], [3.969, 10.21, 20.973], [1.353, 6.675, 14.54], [9.219, 6.714, 20.97], [2.54, 6.215, 17.042], [2.561, 8.464, 21.456], [2.555, 1.463, 21.457], [5.047, 4.997, 18.717], [2.575, 4.84, 19.264], [1.445, 6.715, 21.162], [9.697, 7.364, 16.682], [10.469, 3.212, 22.556], [3.617, 10.223, 17.271], [7.81, 8.463, 21.457], [1.125, 8.461, 22.979], [2.703, 8.357, 19.326], [7.126, 0.206, 15.371], [1.15, 1.045, 16.122], [2.962, 4.788, 14.757], [4.428, 7.724, 11.169], [6.798, 8.99, 12.396], [2.882, 6.698, 15.347], [7.612, 7.666, 14.739], [9.333, 7.281, 14.94], [0.914, 5.246, 11.988], [7.334, 6.292, 17.208], [8.036, 5.005, 11.301], [1.371, 1.337, 12.178], [0.362, 10.049, 18.46], [3.029, 8.966, 13.311], [1.007, 4.086, 10.384], [7.663, 10.328, 13.503], [5.14, 1.589, 12.58], [3.121, 8.504, 15.255]]}, "structure_after_r2SCAN": {"cell_angstrom": [10.5, 10.5, 28.0], "elements": "Si O Si O O O O O O Si O O Si O O O Si O O O Si O O O Si O O O O O Si O Si Si Si Si Si Si O O O O O Si Si O O O Si O O Si O Si Si O O Si O Si O O O O Si O O O O O Si O O Hf O O O O O O O O Hf Hf O Hf O O Hf O O O O O O O O O Hf Hf Hf Hf Hf Hf Hf O Hf O O O O O Hf Hf Hf Hf O O O Hf O O O Hf O O O Hf O O O O O Hf Hf O O O O Hf O Hf O O Mg O O Mg Mg Ge O Ge O O O Mg O Mg Mg O O O", "tags": "001010011000010001111111000001010000111000110110110101100110010001101110211221221112112121212112221212111221111211212211222211222212122112121221111111111111111111", "positions_angstrom": [[4.132, 8.754, 5.718], [2.688, 8.373, 5.017], [0.096, 9.124, 12.64], [7.721, 10.191, 6.08], [2.721, 7.201, 12.163], [3.812, 10.216, 6.326], [1.936, 1.716, 5.837], [6.482, 10.253, 10.86], [5.589, 9.164, 15.635], [5.612, 3.394, 6.43], [0.353, 2.418, 7.927], [10.269, 0.332, 6.433], [8.254, 7.881, 8.254], [9.456, 3.133, 10.076], [8.756, 3.938, 7.689], [3.432, 5.638, 8.137], [9.342, 2.672, 8.52], [4.063, 3.189, 9.937], [8.616, 0.115, 16.734], [6.74, 2.906, 10.279], [4.016, 9.588, 15.798], [4.556, 6.319, 14.525], [4.41, 2.729, 14.83], [1.477, 6.137, 9.836], [0.407, 1.832, 6.388], [3.043, 1.366, 8.106], [9.001, 9.326, 8.237], [4.945, 4.82, 6.007], [0.233, 7.231, 5.338], [5.593, 4.004, 13.304], [9.237, 6.753, 5.777], [3.455, 7.845, 9.576], [8.638, 3.799, 6.062], [2.546, 6.866, 8.762], [3.883, 5.871, 6.582], [1.753, 7.31, 5.864], [1.37, 6.69, 11.463], [8.071, 3.336, 11.064], [3.861, 0.586, 10.474], [9.83, 2.774, 5.561], [2.514, 5.866, 5.686], [5.71, 3.415, 8.035], [9.539, 1.428, 14.238], [8.662, 0.851, 13.026], [7.04, 8.724, 5.86], [6.313, 7.129, 11.654], [1.758, 2.192, 10.411], [8.46, 1.379, 8.042], [5.54, 3.746, 9.572], [9.999, 8.526, 14.01], [4.424, 7.41, 6.606], [7.049, 6.136, 10.64], [5.634, 8.903, 5.056], [4.623, 4.482, 14.579], [5.634, 2.368, 13.768], [9.16, 6.843, 7.4], [8.917, 5.226, 5.349], [3.178, 1.811, 9.688], [7.93, 7.108, 9.641], [3.354, 1.25, 6.538], [6.888, 8.104, 7.382], [0.217, 7.852, 11.576], [7.098, 3.296, 5.765], [4.581, 2.198, 6.026], [8.854, 0.055, 7.192], [1.517, 9.886, 12.719], [4.657, 9.319, 12.302], [1.863, 7.658, 7.484], [5.831, 5.314, 9.887], [5.621, 4.749, 15.883], [5.102, 0.206, 11.482], [8.114, 7.74, 5.114], [9.156, 1.174, 22.889], [8.951, 9.974, 18.649], [7.821, 4.605, 19.222], [6.347, 1.172, 22.939], [9.156, 4.676, 22.886], [4.924, 7.295, 17.502], [1.417, 2.923, 21.127], [3.912, 8.172, 22.89], [9.758, -0.016, 12.063], [10.273, 4.954, 18.526], [1.349, 4.204, 17.539], [10.451, 9.921, 22.516], [8.367, 3.02, 17.073], [6.581, 3.997, 17.513], [3.907, 1.179, 22.885], [2.895, 2.922, 17.064], [7.784, 1.173, 21.416], [8.321, 2.253, 12.203], [3.948, 6.422, 20.93], [0.336, 2.432, 18.037], [9.162, 8.174, 22.89], [9.533, 5.536, 14.238], [5.635, 2.313, 17.968], [3.904, 4.676, 22.89], [6.346, 4.672, 22.94], [3.942, 2.93, 20.93], [0.8, 4.633, 13.995], [5.201, 6.423, 22.516], [6.052, 6.964, 15.905], [2.535, 4.674, 21.414], [9.215, 3.066, 18.907], [8.843, 6.416, 18.372], [3.761, 6.357, 18.719], [6.667, 2.923, 21.126], [10.454, 6.423, 22.511], [0.598, 3.562, 15.721], [6.809, 1.806, 14.652], [8.278, 1.239, 19.306], [2.756, 1.247, 19.342], [9.193, 2.922, 20.932], [3.976, 2.864, 18.79], [2.265, 9.933, 18.699], [7.784, 4.673, 21.416], [2.472, 1.997, 15.195], [9.196, 9.922, 20.932], [1.097, 4.674, 22.937], [8.165, 8.186, 19.14], [9.86, 1.665, 16.154], [1.096, 1.172, 22.943], [6.353, 8.174, 22.941], [6.67, 9.922, 21.124], [5.196, 2.923, 22.514], [1.573, 2.609, 13.454], [3.54, 0.233, 14.742], [6.672, 6.424, 21.129], [5.204, 9.921, 22.514], [1.42, 9.924, 21.128], [3.946, 9.92, 20.933], [1.307, 6.499, 14.554], [9.196, 6.424, 20.93], [2.562, 5.967, 16.993], [2.539, 8.174, 21.416], [2.533, 1.174, 21.416], [5.027, 4.716, 18.686], [2.55, 4.565, 19.221], [1.423, 6.425, 21.122], [9.705, 7.172, 16.702], [10.447, 2.922, 22.516], [3.572, 9.995, 17.27], [7.788, 8.173, 21.417], [1.103, 8.172, 22.939], [2.669, 8.06, 19.29], [7.105, -0.022, 15.346], [1.123, 0.839, 16.007], [2.94, 4.622, 14.662], [4.4, 7.644, 11.183], [6.794, 8.916, 12.298], [2.868, 6.509, 15.302], [7.628, 7.549, 14.824], [9.344, 7.136, 14.958], [0.909, 5.171, 11.968], [7.338, 6.017, 17.164], [8.023, 4.951, 11.277], [1.216, 1.226, 12.126], [0.342, 9.816, 18.423], [3.044, 8.976, 13.336], [1.05, 4.041, 10.368], [7.642, 10.192, 13.45], [5.152, 1.48, 12.511], [3.104, 8.31, 15.239]]}, "run_times": ["melt and quench of 2 cells with the learned potential PET-MAD, 64 runs (162 atoms): 1,965 to 5,062 s each on 4 vCPUs (AMD EPYC, Intel Xeon).", "r²SCAN relaxation, 128 runs (162 atoms): 95 to 1,274 s each on 16 vCPUs (AMD EPYC, Intel Xeon).", "HSE06 single point, 3 runs (162 atoms): 422 to 584 s each on 16 vCPUs (AMD EPYC)."]}